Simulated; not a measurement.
{"formula": "Na2Mg(CO3)2", "space_group": "R-3", "property": "relaxed structure and ground state", "method": {"name": "MS2", "program": "VASP 6.6.1", "in_general": "The crystal is relaxed with density functional theory in VASP, a plane-wave PAW code, using MS2, a meta-GGA functional, with spin. DFT starts from a learned potential's guess (PET-MAD or PET-OMat) where that lies near the starting structure, and from the starting structure too where the guess goes far. A few collinear magnetic orders are tried wherever a moment survives, and the relaxation keeps the starting symmetry unless such an order lowers it. All this is at 0 K, for perfectly ordered crystals, without zero-point energy, spin–orbit coupling, a Hubbard U or long-range dispersion forces. VASP gives the energies, forces and stresses, and our own optimiser moves the atoms and the cell, with the stress corrected for the finite cutoff. In our tests, runs on one structure settled in states up to 0.17 eV per atom apart, and volumes were up to 8% too small."}, "values": {"volume_Å3_per_atom": 10.35, "density_g_per_cm3": 2.77, "formation_energy_eV_per_atom": -1.911, "band_gap_eV": 5.15, "least_direct_gap_eV": 5.27, "magnetic_order": "none"}, "structure": {"cell": {"a": 4.919, "c": 16.306}, "sites": [["Na", "6c", 0, 0, 0.1976], ["Mg", "3a", 0, 0, 0], ["C", "6c", 0, 0, 0.4095], ["O", "18f", 0.0429, 0.4492, 0.2558]], "relaxed_in": "MS2", "starting_structure": "a measured one from the Crystallography Open Database", "before_relaxation": {"space_group": "R-3", "cell": {"a": 4.942, "c": 16.406}, "sites": [["Na", "6c", 0, 0, 0.196], ["Mg", "3a", 0, 0, 0], ["C", "6c", 0, 0, 0.41], ["O", "18f", 0.0403, 0.4657, 0.2567]]}}, "measured": ["Measured at an unlisted temperature: a = 4.942 Å and c = 16.406 Å (American Mineralogist 58, 211, 1973; COD 9000298). The relaxed volume is 1.5% smaller. In the measured cell, the relaxed fractional coordinates put every atom within 0.09 Å of its measured place."], "notes_on_the_results": {"notes": ["Relaxed Na₂Mg(CO₃)₂: space group R-3, 11 atoms in the primitive cell, 10.35 Å³ per atom, 2.77 g/cm³", "Neighbours: Na has 6 O (3 at 2.32 and 3 at 2.55 Å) [3 more O at 2.98 Å]. Mg has 6 O at 2.07 Å [MgO₆ octahedron, angles 87 to 93°]. C has 3 O at 1.29 Å. O has 1 C at 1.29 Å, 1 Mg at 2.07 Å and 2 Na at 2.32 and 2.55 Å. The shortest Na–Na distance is 3.01 Å and Na–Mg 3.22 Å.", "Formation energy: −1.911 eV per atom, from bcc Na (space group Im-3m), hcp Mg (space group P6_3/mmc), graphite (space group P6_3/mmc) and O₂ molecules.", "Magnetism: no moments survive from a start with parallel spins.", "Band gap (MS2): 5.15 eV, indirect, from the zone-boundary point k = (0.5, 0, 0.5) to Γ. The least direct gap is 5.27 eV, at Γ. Here k is in the reciprocal axes of the conventional cell."]}, "run_times": {"this_calculation": ["VASP, MS2 single point, 2 runs (11 atoms): 94 s (50 k-points, spin-polarised, light settings) and 94 s (196 k-points) on 4 vCPUs (AMD EPYC).", "The learned potential PET-OMat, finite-difference Hessian to precondition DFT's relaxation (11 atoms): 8 s on 4 vCPUs (AMD EPYC).", "VASP, MS2 relaxation (11 atoms, 50 k-points, 4 steps): 3.1 min on 4 vCPUs (AMD EPYC).", "VASP, MS2 single point with band energies (11 atoms, 98 k-points, bands at 170 k-points): 6.2 min on 4 vCPUs (AMD EPYC).", "Together these used 50 vCPU-minutes."]}}